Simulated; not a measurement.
{"formula": "BaLaAl", "space_group": "Cmcm", "property": "altermagnetism and spin splitting", "method": {"name": "r²SCAN", "program": "dft", "known_error": "Its classing of a given order agreed with a second analysis for all 137 antiferromagnets in our tests, so it is as sure as the calculated order and structure."}, "caution": "The crystal's structure or ground state is in some doubt; see the notes after the results.", "structure": {"cell": {"a": 4.693, "b": 24.451, "c": 4.396}, "sites": [["Ba", "4c", 0, 0.1785, 0.25], ["La", "4c", 0, 0.4362, 0.25], ["Al", "4c", 0, 0.032, 0.25]], "relaxed_in": "r²SCAN", "starting_structure": "a calculated one from the Alexandria database"}, "values": {"is_altermagnet": false, "largest_spin_moment_within_a_sphere_μB": 0.14}, "ground_state": {"method": "r²SCAN", "program": "dft", "energy_above_hull_meV_per_atom": 76, "magnetic_order": "antiferromagnetic"}, "notes_on_the_results": {"notes": ["In the calculated order, spins are parallel out to 9.39 Å, and opposed in all of the La–La pairs at 9.66 Å and in none at 9.97 Å. The real crystal's pattern can be another.", "It isn't an altermagnet, since a translation takes one spin's atoms to the other's, which makes the two spins' bands the same at every k-point. None of the orders that were searched is one.", "The remaining notes are on the crystal's structure and ground state.", "Only some starts reach its moments, and DFT often gives such a metal moments that the real one lacks, so this one's may not be real."]}}